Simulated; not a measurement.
{"material": "amorphous Al₃₈Hf₃₇Si₂₅ oxide", "family": "amorphous high-κ oxides", "design": {"base": "Hf", "second": "Si", "second_percent": 25, "third": "Al", "third_percent": 38, "fourth": null, "fourth_percent": 0, "nitrogen": 0}, "nominal_atomic_percent": {"Al": 13.52, "Hf": 13.17, "O": 64.41, "Si": 8.9}, "method": "One cell of this glass, which learned potentials quenched from the melt and DFT then relaxed. One cell's values scatter about the glass's. Springs kept the hot anions from pairing. So fast a quench leaves more disorder than a real glass has, and the composition may really crystallise or unmix. VASP then calculated the cells in r²SCAN+rVV10 at one k-point, without spin. A cell counts as relaxed if no force is over 0.15 eV/Å. A learned potential proposes how the ions follow a strain or a field, and directions in which it slides are pinned. That can leave one cell's modulus a fifth too high. The moduli are Voigt's averages, an upper bound. Neighbours are counted within 1.32 times the cation's usual distance to its three nearest anions, and their means are over the cations. The mean bond length averages each kind of bond's median. The formation energy is from the elements' crystals and molecules, whose runs had their own cutoff and k-meshes, with no correction. The electrons' responses are plain r²SCAN's. The spectrum is of independent electrons on a finer mesh, with the empty bands raised by HSE06's shift. Tauc's line is fitted where α is 30,000 to 200,000 per cm, and no gap is given where it ends well below the cells' lowest transitions. The index is at 633 nm, from ε∞ in a finite field, with that spectrum's dispersion.", "check_against_measurements": {"summary": "Against measurements on dense films and bulk glasses of oxides and oxynitrides, this method's mean error, and its root-mean-square error in a change, were: density 1% low and 5% (45 cases); Young's modulus 18% low and 21% (29 cases); index 1% high and 3% (34 cases); dielectric constant κ 3% low and 37% (76 cases); Tauc gap 13% low and 23% (31 cases, and 1 with no value). Over amorphous materials of all sorts, they were 1% high and 2% for 50 bond lengths, and 1% high and 13% for 53 coordination numbers. No formation energy or thermal conductivity was compared.", "properties": {"density": {"bar": "met", "least_change_taken_as_resolved": "12%"}, "Young's modulus": {"bar": "missed, with an error in a change of 21% (23% among films), against a bar of 11% and 64% for predicting no change", "least_change_taken_as_resolved": "26%"}, "refractive index": {"bar": "missed, with an error in a change of 4.1% among films, against a bar of 3.5% and 19% for predicting no change", "least_change_taken_as_resolved": "7%"}, "dielectric constant κ": {"bar": "missed, with an error in a change of 37% (45% among films), against a bar of 15% and 90% for predicting no change", "least_change_taken_as_resolved": "57%"}, "Tauc gap": {"bar": "missed, with an error in a change of 23%, against a bar of 9% and 39% for predicting no change", "least_change_taken_as_resolved": "26%"}, "mean bond length": {"bar": "missed, with an error in a change of 2.7% among films, against a bar of 2% and 22% for predicting no change", "least_change_taken_as_resolved": "4%"}, "mean coordination number": {"bar": "missed, with an error in a change of 13% (15% among films), against a bar of 10% and 69% for predicting no change", "least_change_taken_as_resolved": "17%"}}}, "atoms_in_the_cell": {"Al": 14, "Hf": 14, "O": 67, "Si": 9}, "density_g_per_cm3": 5.395, "youngs_modulus_gpa": 123.159, "mean_coordination": 5.0, "mean_bond_length_angstrom": 1.907, "formation_energy_ev_per_atom": -3.327, "static_dielectric_constant": 9.267, "refractive_index": 1.78, "tauc_gap_ev": 6.082, "bulk_modulus_gpa": 95.161, "shear_modulus_gpa": 47.948, "electronic_dielectric_constant": 3.105, "hse06_gap_between_levels_at_gamma_ev": 5.647, "failures": [], "structure_from_the_learned_potential": {"cubic_cell_side_angstrom": 10.909, "positions_angstrom": {"Al": [[3.86, 10.623, 5.2], [10.217, 5.965, 10.713], [4.671, 1.549, 7.639], [3.82, 10.258, 1.371], [6.204, 6.529, 4.327], [6.843, 0.372, 8.964], [0.512, 10.731, 7.926], [8.025, 0.078, 1.19], [4.581, 4.401, 8.145], [1.594, 1.301, 2.936], [7.434, 1.125, 5.951], [0.099, 6.772, 7.65], [3.025, 2.691, 5.61], [1.956, 9.17, 3.237]], "Hf": [[1.07, 6.542, 2.131], [6.409, 9.373, 6.784], [4.398, 6.999, 1.685], [2.788, 8.351, 6.694], [5.45, 2.36, 10.762], [10.258, 8.158, 5.008], [5.972, 7.961, 9.519], [3.905, 3.891, 3.0], [6.638, 9.424, 3.439], [10.345, 3.311, 6.421], [8.02, 7.345, 1.24], [1.882, 5.391, 5.584], [9.017, 8.616, 8.657], [2.811, 4.46, 10.754]], "O": [[6.002, 6.936, 0.442], [7.047, 7.763, 7.893], [3.907, 1.013, 9.178], [1.005, 7.413, 6.001], [8.621, 4.029, 7.197], [7.05, 0.564, 2.65], [0.407, 0.843, 4.113], [3.752, 3.123, 1.022], [10.316, 2.323, 10.331], [3.408, 6.659, 6.03], [3.341, 6.656, 10.656], [2.6, 9.443, 4.832], [9.65, 0.581, 1.315], [6.95, 7.408, 2.957], [0.869, 5.374, 0.34], [2.969, 5.379, 1.823], [9.643, 7.769, 6.926], [7.132, 0.64, 10.709], [2.852, 2.234, 3.729], [6.091, 0.576, 7.075], [4.946, 0.059, 3.862], [7.293, 5.265, 5.111], [10.495, 9.765, 9.001], [8.583, 5.302, 0.171], [7.923, 8.241, 10.333], [0.119, 10.262, 6.265], [6.194, 8.101, 5.114], [6.835, 3.388, 0.801], [4.82, 0.834, 1.369], [4.711, 4.053, 9.872], [1.379, 3.29, 5.842], [1.126, 5.557, 3.788], [7.162, 10.443, 5.173], [3.988, 3.107, 7.188], [10.106, 6.761, 9.191], [4.924, 9.02, 2.116], [1.748, 3.268, 9.596], [0.232, 1.689, 7.909], [4.978, 5.821, 3.259], [1.414, 0.659, 9.904], [9.314, 6.629, 4.217], [8.026, 5.041, 2.633], [2.382, 10.655, 2.384], [3.519, 4.3, 4.926], [9.373, 3.176, 1.636], [0.495, 8.258, 3.325], [5.786, 9.811, 9.055], [3.304, 9.84, 10.677], [8.037, 10.318, 7.955], [3.081, 5.307, 8.54], [1.676, 7.434, 8.41], [6.111, 2.059, 8.89], [7.926, 9.311, 1.803], [6.821, 2.753, 5.823], [2.234, 10.1, 8.086], [9.434, 9.863, 4.386], [0.27, 5.148, 6.986], [9.254, 1.342, 5.769], [0.886, 2.153, 1.617], [4.455, 9.528, 6.447], [6.053, 4.911, 7.384], [2.609, 7.927, 2.13], [9.621, 3.974, 4.656], [4.182, 7.742, 8.437], [5.513, 2.711, 3.204], [10.074, 7.052, 1.253], [3.507, 1.075, 6.159]], "Si": [[0.728, 2.072, 9.448], [7.167, 4.169, 6.511], [10.312, 2.0, 1.03], [2.801, 10.79, 9.48], [5.552, 1.179, 2.815], [8.167, 4.139, 1.248], [3.019, 6.825, 9.078], [10.243, 0.182, 5.083], [8.701, 5.151, 4.133]]}}, "structure_relaxed_by_dft": {"cubic_cell_side_angstrom": 10.895, "positions_angstrom": {"Al": [[3.853, 10.613, 5.19], [10.198, 5.95, 10.697], [4.664, 1.559, 7.634], [3.823, 10.239, 1.368], [6.173, 6.521, 4.346], [6.837, 0.38, 8.954], [0.504, 10.704, 7.88], [8.015, 0.063, 1.185], [4.573, 4.415, 8.144], [1.595, 1.305, 2.924], [7.414, 1.137, 5.954], [0.101, 6.769, 7.635], [3.026, 2.694, 5.614], [1.949, 9.159, 3.223]], "Hf": [[1.072, 6.53, 2.126], [6.395, 9.371, 6.784], [4.4, 6.987, 1.689], [2.794, 8.337, 6.681], [5.429, 2.348, 10.746], [10.249, 8.163, 5.006], [5.971, 7.945, 9.516], [3.901, 3.887, 2.997], [6.654, 9.406, 3.449], [10.33, 3.3, 6.412], [8.005, 7.317, 1.255], [1.881, 5.384, 5.581], [9.006, 8.592, 8.655], [2.796, 4.449, 10.736]], "O": [[6.003, 6.909, 0.453], [7.041, 7.756, 7.886], [3.905, 1.016, 9.176], [1.01, 7.402, 5.997], [8.619, 4.037, 7.197], [7.051, 0.553, 2.641], [0.391, 0.85, 4.088], [3.734, 3.108, 1.021], [10.299, 2.328, 10.302], [3.429, 6.65, 6.001], [3.351, 6.671, 10.656], [2.591, 9.436, 4.819], [9.645, 0.563, 1.286], [6.933, 7.388, 2.969], [0.874, 5.368, 0.326], [2.961, 5.372, 1.817], [9.629, 7.761, 6.913], [7.11, 0.636, 10.699], [2.847, 2.228, 3.732], [6.076, 0.579, 7.078], [4.95, 0.05, 3.862], [7.283, 5.258, 5.105], [10.499, 9.737, 8.974], [8.569, 5.28, 0.158], [7.911, 8.215, 10.326], [0.098, 10.229, 6.22], [6.196, 8.099, 5.117], [6.803, 3.381, 0.822], [4.814, 0.832, 1.374], [4.702, 4.055, 9.869], [1.377, 3.284, 5.843], [1.121, 5.539, 3.783], [7.147, 10.449, 5.176], [3.978, 3.12, 7.191], [10.098, 6.758, 9.181], [4.93, 9.007, 2.105], [1.749, 3.263, 9.552], [0.233, 1.666, 7.887], [4.972, 5.8, 3.259], [1.416, 0.659, 9.913], [9.305, 6.624, 4.225], [8.025, 5.046, 2.621], [2.381, 10.644, 2.374], [3.515, 4.293, 4.923], [9.351, 3.155, 1.635], [0.499, 8.235, 3.323], [5.783, 9.795, 9.035], [3.3, 9.811, 10.66], [8.035, 10.309, 7.951], [3.074, 5.318, 8.544], [1.669, 7.434, 8.402], [6.104, 2.071, 8.875], [7.914, 9.285, 1.796], [6.806, 2.762, 5.832], [2.231, 10.096, 8.063], [9.393, 9.846, 4.341], [0.263, 5.141, 6.973], [9.231, 1.339, 5.758], [0.89, 2.155, 1.601], [4.446, 9.517, 6.43], [6.043, 4.93, 7.385], [2.614, 7.916, 2.135], [9.607, 3.96, 4.646], [4.179, 7.743, 8.419], [5.512, 2.709, 3.207], [10.061, 7.028, 1.257], [3.517, 1.081, 6.155]], "Si": [[0.731, 2.06, 9.426], [7.16, 4.182, 6.515], [10.299, 1.992, 1.016], [2.793, 10.773, 9.469], [5.555, 1.174, 2.816], [8.148, 4.125, 1.244], [3.014, 6.84, 9.08], [10.203, 0.183, 5.046], [8.69, 5.146, 4.128]]}}, "run_times": ["melt and quench on the learned potential PET-MAD-S 1.6 (with VASP's single points, to correct its pressure), 6 runs (96 to 104 atoms): 4,236 to 12,791 s each on 4 vCPUs (AMD EPYC, Intel Xeon).", "r²SCAN+rVV10 relaxation in VASP, 6 runs (96 to 104 atoms): 194 to 612 s each on 16 vCPUs (AMD EPYC, Intel Xeon).", "r²SCAN response to a field in VASP, 4 runs (101 to 104 atoms): 1,368 to 1,709 s each on 16 vCPUs (AMD EPYC).", "r²SCAN+rVV10 force constants in VASP, 4 runs (101 to 104 atoms): 686 to 754 s each on 16 vCPUs (AMD EPYC).", "r²SCAN+rVV10 elastic constants in VASP, 6 runs (96 to 104 atoms): 592 to 1,403 s each on 16 vCPUs (AMD EPYC, Intel Xeon).", "HSE06 levels in VASP, 4 runs (101 to 104 atoms): 127 to 223 s each on 16 vCPUs (AMD EPYC, Intel Xeon).", "r²SCAN optical spectrum in VASP, 4 runs (101 to 104 atoms): 359 to 727 s each on 16 vCPUs (AMD EPYC, Intel Xeon)."]}